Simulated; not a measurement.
{"material": "amorphous Zn₄₂Sn₃₇In₂₁ oxide", "family": "amorphous oxide semiconductors", "design": {"base": "Zn", "second": "Sn", "second_percent": 37, "third": "In", "third_percent": 21, "fourth": null, "fourth_percent": 0}, "nominal_atomic_percent": {"In": 8.48, "O": 59.6, "Sn": 14.95, "Zn": 16.97}, "method": "One cell of this glass, which learned potentials quenched from the melt and DFT then relaxed. One cell's values scatter about the glass's. Springs kept the hot anions from pairing. So fast a quench leaves more disorder than a real glass has, and the composition may really crystallise or unmix. VASP then calculated the cells in r²SCAN+rVV10 at one k-point, without spin. A learned potential proposes how the ions follow a strain or a field, and directions in which it slides are pinned. That can leave one cell's modulus a fifth too high. The moduli are Voigt's averages, an upper bound. Neighbours are counted within 1.32 times the cation's usual distance to its three nearest anions, and their means are over the cations. The mean bond length averages each kind of bond's median. The formation energy is from the elements' crystals and molecules, with no correction. The electrons' responses are plain r²SCAN's. The spectrum is of independent electrons on a finer mesh, with the empty bands raised by HSE06's shift. Tauc's line is fitted where α is 30,000 to 200,000 per cm, and no gap is given where it ends well below the cells' lowest transitions. The index is at 633 nm, from ε∞ in a finite field, with that spectrum's dispersion.", "check_against_measurements": {"summary": "Against measurements on dense films and bulk glasses of oxides and oxynitrides, this method's mean error, and its root-mean-square error in a change, were: density 1% low and 5% (45 cases); Young's modulus 18% low and 21% (29 cases); index 1% high and 3% (34 cases); dielectric constant κ 3% low and 37% (76 cases); Tauc gap 13% low and 23% (31 cases, and 1 with no value). Over amorphous materials of all sorts, they were 1% high and 2% for 50 bond lengths, and 1% high and 13% for 53 coordination numbers. No formation energy or thermal conductivity was compared.", "properties": {"density": {"bar": "met", "least_change_taken_as_resolved": "12%"}, "Young's modulus": {"bar": "missed, with an error in a change of 21% (23% among films), against a bar of 11% and 64% for predicting no change", "least_change_taken_as_resolved": "26%"}, "refractive index": {"bar": "missed, with an error in a change of 4.1% among films, against a bar of 3.5% and 19% for predicting no change", "least_change_taken_as_resolved": "7%"}, "dielectric constant κ": {"bar": "missed, with an error in a change of 37% (45% among films), against a bar of 15% and 90% for predicting no change", "least_change_taken_as_resolved": "57%"}, "mean bond length": {"bar": "missed, with an error in a change of 2.7% among films, against a bar of 2% and 22% for predicting no change", "least_change_taken_as_resolved": "4%"}, "mean coordination number": {"bar": "missed, with an error in a change of 13% (15% among films), against a bar of 10% and 69% for predicting no change", "least_change_taken_as_resolved": "17%"}}}, "atoms_in_the_cell": {"In": 8, "O": 59, "Sn": 15, "Zn": 17}, "density_g_per_cm3": 6.475, "youngs_modulus_gpa": 122.112, "mean_coordination": 5.325, "mean_bond_length_angstrom": 2.07, "formation_energy_ev_per_atom": -1.717, "bulk_modulus_gpa": 125.106, "shear_modulus_gpa": 45.656, "failures": [], "structure_from_the_learned_potential": {"cubic_cell_side_angstrom": 10.706, "positions_angstrom": {"In": [[2.31, 1.601, 3.347], [7.733, 6.642, 7.138], [4.703, 7.404, 7.52], [2.068, 5.315, 8.405], [8.547, 8.483, 2.096], [3.1, 7.738, 10.583], [7.063, 8.795, 9.596], [10.272, 2.846, 0.692]], "O": [[1.864, 6.489, 1.195], [10.302, 4.881, 0.357], [8.117, 6.079, 5.171], [3.337, 3.59, 7.875], [4.38, 7.911, 4.029], [9.086, 3.334, 2.577], [9.253, 6.512, 2.569], [10.37, 7.008, 6.434], [5.564, 1.498, 7.905], [4.958, 10.606, 2.002], [4.986, 7.043, 0.875], [9.238, 7.237, 10.507], [8.892, 3.094, 9.672], [4.188, 2.366, 2.847], [6.317, 7.978, 6.236], [7.217, 1.69, 3.944], [2.563, 6.041, 6.427], [0.325, 5.124, 4.199], [3.915, 6.257, 9.232], [5.59, 10.626, 5.149], [1.196, 3.154, 2.256], [9.33, 8.816, 4.135], [10.322, 1.378, 7.317], [8.569, 8.425, 8.055], [9.192, 3.435, 5.571], [0.809, 1.56, 10.261], [5.789, 3.096, 5.632], [6.988, 9.064, 0.904], [2.208, 9.633, 10.264], [10.558, 8.889, 1.609], [7.839, 0.116, 9.086], [2.149, 4.091, 10.258], [8.985, 5.219, 8.076], [7.705, 2.546, 7.466], [6.377, 5.069, 3.585], [1.208, 7.924, 4.29], [9.522, 0.91, 1.216], [6.711, 1.89, 0.654], [5.015, 9.045, 9.006], [0.538, 9.719, 6.739], [2.434, 0.851, 7.774], [10.492, 9.787, 9.317], [8.148, 10.608, 6.149], [3.19, 8.751, 6.84], [5.975, 3.799, 9.324], [4.422, 4.276, 1.031], [0.093, 1.053, 4.266], [5.67, 5.552, 6.883], [3.738, 1.364, 10.23], [6.842, 6.606, 9.243], [3.096, 5.194, 3.323], [6.851, 8.269, 3.387], [7.247, 4.997, 0.695], [1.388, 7.35, 8.605], [0.791, 3.647, 8.062], [3.273, 8.665, 1.762], [1.597, 0.177, 2.027], [2.591, 0.13, 4.834], [1.63, 2.863, 5.114]], "Sn": [[7.158, 1.99, 9.422], [5.515, 5.496, 10.453], [2.416, 4.594, 1.463], [9.91, 6.823, 4.494], [5.24, 3.679, 7.459], [6.771, 1.337, 6.001], [9.323, 10.329, 7.729], [9.596, 3.301, 7.59], [0.332, 10.482, 0.456], [2.244, 2.378, 9.143], [5.291, 8.619, 2.159], [8.643, 5.345, 10.043], [10.471, 3.164, 4.049], [1.472, 7.787, 6.365], [1.203, 0.937, 6.063]], "Zn": [[3.272, 10.569, 1.002], [4.41, 0.149, 8.694], [10.255, 7.773, 8.978], [7.422, 4.148, 4.999], [7.375, 9.233, 5.032], [4.85, 2.294, 0.863], [10.651, 6.714, 1.14], [2.11, 4.824, 5.021], [5.481, 0.977, 3.46], [4.808, 4.186, 3.16], [7.984, 1.591, 2.184], [4.003, 9.507, 5.169], [0.349, 9.748, 3.506], [1.705, 9.802, 8.435], [6.042, 6.788, 4.571], [2.699, 7.305, 3.126], [7.997, 5.011, 2.457]]}}, "structure_relaxed_by_dft": {"cubic_cell_side_angstrom": 10.683, "positions_angstrom": {"In": [[2.309, 1.599, 3.34], [7.705, 6.624, 7.127], [4.677, 7.377, 7.506], [2.059, 5.301, 8.395], [8.537, 8.49, 2.099], [3.092, 7.728, 10.552], [7.051, 8.772, 9.573], [10.24, 2.835, 0.688]], "O": [[1.87, 6.476, 1.185], [10.288, 4.873, 0.351], [8.103, 6.073, 5.165], [3.323, 3.579, 7.843], [4.369, 7.886, 4.027], [9.066, 3.328, 2.564], [9.231, 6.511, 2.562], [10.364, 6.973, 6.433], [5.548, 1.481, 7.881], [4.961, 10.592, 1.989], [4.984, 7.025, 0.88], [9.202, 7.232, 10.486], [8.869, 3.08, 9.647], [4.175, 2.362, 2.842], [6.286, 7.973, 6.239], [7.216, 1.684, 3.944], [2.584, 6.045, 6.426], [0.333, 5.121, 4.191], [3.905, 6.232, 9.216], [5.573, 10.603, 5.139], [1.188, 3.141, 2.25], [9.318, 8.805, 4.14], [10.294, 1.381, 7.309], [8.547, 8.401, 8.023], [9.177, 3.438, 5.559], [0.802, 1.56, 10.235], [5.751, 3.08, 5.598], [6.974, 9.04, 0.899], [2.201, 9.619, 10.242], [10.551, 8.856, 1.604], [7.817, 0.115, 9.059], [2.153, 4.074, 10.24], [8.975, 5.215, 8.06], [7.676, 2.558, 7.437], [6.365, 5.064, 3.579], [1.208, 7.907, 4.281], [9.49, 0.882, 1.202], [6.696, 1.882, 0.655], [4.985, 9.006, 9.011], [0.525, 9.7, 6.703], [2.433, 0.848, 7.748], [10.471, 9.759, 9.292], [8.141, 10.596, 6.131], [3.175, 8.753, 6.851], [5.954, 3.786, 9.297], [4.415, 4.268, 1.039], [0.081, 1.063, 4.255], [5.663, 5.533, 6.861], [3.732, 1.361, 10.202], [6.818, 6.585, 9.221], [3.088, 5.181, 3.324], [6.84, 8.26, 3.381], [7.23, 4.972, 0.692], [1.398, 7.34, 8.605], [0.789, 3.642, 8.036], [3.269, 8.651, 1.757], [1.593, 0.181, 2.022], [2.568, 0.114, 4.813], [1.641, 2.858, 5.113]], "Sn": [[7.133, 1.985, 9.401], [5.499, 5.476, 10.434], [2.41, 4.58, 1.467], [9.89, 6.814, 4.488], [5.223, 3.662, 7.43], [6.752, 1.33, 5.99], [9.306, 10.302, 7.71], [9.57, 3.301, 7.574], [0.339, 10.451, 0.447], [2.24, 2.369, 9.12], [5.281, 8.603, 2.153], [8.623, 5.337, 10.024], [10.451, 3.166, 4.035], [1.473, 7.778, 6.346], [1.195, 0.941, 6.051]], "Zn": [[3.275, 10.558, 0.994], [4.392, 0.132, 8.671], [10.233, 7.749, 8.952], [7.401, 4.139, 4.992], [7.358, 9.213, 5.031], [4.837, 2.284, 0.868], [10.635, 6.711, 1.14], [2.119, 4.811, 5.03], [5.47, 0.985, 3.452], [4.797, 4.179, 3.168], [7.969, 1.584, 2.181], [3.995, 9.485, 5.161], [0.375, 9.734, 3.495], [1.722, 9.767, 8.405], [6.019, 6.776, 4.565], [2.689, 7.284, 3.114], [7.978, 5.011, 2.454]]}}, "run_times": ["melt and quench on the learned potential PET-MAD-S 1.6 (with VASP's single points, to correct its pressure), 6 runs (99 to 104 atoms): 2,788 to 6,557 s each on 16 vCPUs (AMD EPYC).", "r²SCAN+rVV10 relaxation in VASP, 6 runs (99 to 104 atoms): 720 to 1,929 s each on 16 vCPUs (AMD EPYC).", "r²SCAN response to a field in VASP, 4 runs (99 to 104 atoms): 2,377 to 3,220 s each on 16 vCPUs (AMD EPYC).", "r²SCAN+rVV10 force constants in VASP, 4 runs (99 to 104 atoms): 1,900 to 2,111 s each on 16 vCPUs (AMD EPYC).", "r²SCAN+rVV10 elastic constants in VASP, 6 runs (99 to 104 atoms): 1,849 to 3,649 s each on 16 vCPUs (AMD EPYC, Intel Xeon).", "HSE06 levels in VASP, 4 runs (99 to 104 atoms): 245 to 455 s each on 16 vCPUs (AMD EPYC, Intel Xeon).", "r²SCAN optical spectrum in VASP, 4 runs (99 to 104 atoms): 1,469 to 2,958 s each on 16 vCPUs (AMD EPYC, Intel Xeon).", "r²SCAN response to a field in VASP (again, by damped steps, as the Born charges had missed their sum rule) (104 atoms): 3,774 s on 16 vCPUs (Intel Xeon)."]}